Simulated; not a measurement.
{"formula": "Na3AlF6", "space_group": "P2_1/c", "property": "relaxed structure and ground state", "method": {"name": "B3LYP", "program": "dft", "in_general": "The crystal is relaxed with density functional theory in a plane-wave PAW code, using B3LYP, a hybrid functional that was fitted to molecules, with a fifth of exact exchange, with spin. DFT starts from a learned potential's guess (PET-MAD or PET-OMat) where that lies near the starting structure, and from the starting structure too where the guess goes far. A few collinear magnetic orders are tried wherever a moment survives, and the relaxation keeps the starting symmetry unless such an order lowers it. All this is at 0 K, for perfectly ordered crystals, without zero-point energy, spin–orbit coupling, a Hubbard U or long-range dispersion forces. Here r²SCAN relaxes each crystal first and searches its magnetic orders. B3LYP then relaxes it again on a coarser k-mesh, and its energy is corrected to the usual mesh by the change that r²SCAN shows between the two. In HSE06, where we tested it, that leaves an error of about 2 meV per atom in an insulator, and up to 20 in a metal. Where both functionals give a crystal no moments and a gap of over 0.15 eV, and r²SCAN shows that the coarser mesh displaces its structure, that is corrected in the same way."}, "structure": {"cell": {"a": 5.426, "b": 5.631, "c": 9.506, "beta": 124.61}, "sites": [["Na", "2a", 0, 0, 0], ["Na", "4e", 0.2297, 0.0536, 0.7457], ["Al", "2d", 0.5, 0, 0.5], ["F", "4e", 0.1803, 0.1753, 0.452], ["F", "4e", 0.2674, 0.7331, 0.4317], ["F", "4e", 0.3919, 0.0503, 0.2823]], "relaxed_in": "B3LYP", "starting_structure": "a measured one from the Crystallography Open Database", "before_relaxation": {"space_group": "P2_1/c", "cell": {"a": 5.405, "b": 5.593, "c": 9.448, "beta": 124.71}, "sites": [["Na", "2a", 0, 0, 0], ["Na", "4e", 0.2344, 0.052, 0.7482], ["Al", "2d", 0.5, 0, 0.5], ["F", "4e", 0.1785, 0.1765, 0.453], ["F", "4e", 0.2715, 0.7285, 0.4362], ["F", "4e", 0.3848, 0.0436, 0.2818]]}}, "values": {"volume_Å3_per_atom": 11.95, "density_g_per_cm3": 2.92, "formation_energy_eV_per_atom": -3.43, "band_gap_eV": 9.3, "least_direct_gap_eV": 9.35, "magnetic_order": "none"}, "measured": ["Measured at an unlisted temperature: a = 5.405 Å, b = 5.593 Å, c = 9.448 Å and β = 124.71° (Ross et al., Journal of Solid State Chemistry, 2003; COD 9012281). The relaxed volume is 1.8% larger. In the measured cell, the relaxed fractional coordinates put every atom within 0.06 Å of its measured place."], "notes_on_the_results": {"notes": ["Relaxed Na₃AlF₆: space group P2_1/c, 20 atoms in the primitive cell, 11.95 Å³ per atom, 2.92 g/cm³", "Neighbours: Na1 has 6 F (2 at 2.24 and 4 at 2.31 Å) [NaF₆ octahedron, angles 85 to 95°]. Na2 has 8 F at 2.29 to 2.89 Å [1 more F at 3.28 Å]. Al has 6 F (2 at 1.81, 2 at 1.82 and 2 at 1.83 Å) [AlF₆ octahedron]. F1 has 1 Al at 1.81 Å and 4 Na (2 at 2.24 to 2.32 and 2 at 2.62 to 2.74 Å). F2 has 1 Al at 1.83 Å and 4 Na (3 at 2.31 to 2.53 and 1 at 2.89 Å). F3 has 1 Al at 1.82 Å and 3 Na (1 at 2.29, 1 at 2.31 and 1 at 2.35 Å). The shortest Na–Na distance is 3.17 Å and Na–Al 3.21 Å.", "Formation energy: −3.430 eV per atom, from bcc Na (space group Im-3m), fcc Al (space group Fm-3m) and F₂ molecules.", "Magnetism: no moments.", "r²SCAN had relaxed the crystal to 11.53 Å³ per atom.", "Band gap (B3LYP): 9.30 eV, indirect, from the zone-boundary point k = (0.5, 0, 0) to Γ. The least direct gap is 9.35 eV, at Γ. On this structure r²SCAN's gap is 7.74 eV, and its least direct gap is 7.79 eV. Here k is in the reciprocal axes of the conventional cell."]}, "run_times": {"this_calculation": ["r²SCAN single point, 2 runs (20 atoms): 3 s (18 k-points) and 21 s (36 k-points, spin-polarised) on 4 vCPUs (AMD EPYC).", "r²SCAN single point, 2 runs (20 atoms): 6 s (168 k-points) and 11 s (180 k-points) on 16 vCPUs (AMD EPYC).", "r²SCAN relaxation (20 atoms, 36 k-points, 4 steps): 9 s on 16 vCPUs (AMD EPYC).", "B3LYP relaxation (20 atoms, 18 k-points, 5 steps): 1.9 min on 16 vCPUs (AMD EPYC).", "r²SCAN single point with band energies (20 atoms, 36 k-points, bands at 92 k-points): 6 s on 16 vCPUs (AMD EPYC).", "r²SCAN single point with band energies (20 atoms, 36 k-points, bands at 25 k-points): 9 s on 4 vCPUs (AMD EPYC).", "B3LYP single point (20 atoms, 24 k-points): 16 s on 16 vCPUs (AMD EPYC).", "Together these used 45 vCPU-minutes."]}}